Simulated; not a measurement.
{"material": "amorphous Sr₀.₇Ga₀.₃O₁.₁₅ on Ge", "family": "amorphous insulators on silicon, germanium and other cubic channels", "design": {"channel": "Ge", "host": "Sr", "guest": "Ga", "share": 0.3, "nitrogen": 0}, "what": "one periodic stack of amorphous Sr₀.₇Ga₀.₃O₁.₁₅ and Ge(001), with two interfaces", "formula": "Ga18Sr42Ge88O85", "method": "A stack is periodic, with two abrupt interfaces on Ge(001), and has no native oxide, interlayer, hydrogen or fixed charge. The insulator has just enough extra anions to take the electrons of the faces' cut bonds. The insulator was melted and quenched between the faces by the learned potential PET-MAD, with every mass set to 25 u, under restraints that keep the channel whole, its back bonds free of anions, the anions apart and the film unpolarised. Then r²SCAN relaxed it for up to about eight steps at one k-point, with the channel's inner planes held, and lined up the two sides by the potentials at their atoms. The insulator's edges are medians over 6 cells of the glass alone, which PET-MAD quenched and r²SCAN relaxed. They are from PBE0 with 1/ε∞ of exact exchange, in one snapshot of PET-MAD's zero-point and 300 K vibrations. The channel's edges are HSE06's at r²SCAN's lattice, with the valence edge raised as spin–orbit coupling raises r²SCAN's. The code is our DFT code, but for the channel's lattice and spin–orbit shift and the glass's ε∞, which are VASP's.", "check_against_measurements": {"summary": "This method failed its check, against internal photoemission from one group on 12 channels and photoemission from seven groups on silicon. Between channels, a change in the insulator's conduction edge over the channel's valence edge was 0.68 eV off (root mean square), where 0.5 was allowed and predicting no change gives 0.70. A change of insulator was 0.69 eV off for electrons, against 0.64, and 0.87 for holes, against 0.92. Without silica, both were about twice as far off as predicting no change. Against internal photoemission, the conduction edges of insulators other than silica lay 0.5 eV too low on silicon, on average, and 0.5 eV too high on germanium. Barriers for holes were 0.7 eV too high on average, and Al₂O₃'s and HfO₂'s on silicon 0.9 to 2.3 eV too high. Nine of the alloy channels weren't compared, SiGe among them. The channel's gap, which the barrier for electrons subtracts, is unchecked, as are the density, the permittivity and the bonds.", "properties": {}}, "caveats": ["The potential feels no long-range field, and it sets where the ions near the interface end up, and so the interface's dipole. Melting eight pairs again in r²SCAN moved their mean barriers by up to 0.7 eV, and the standard errors leave that out.", "A stack has a gap if r²SCAN gives it over 0.3 eV at its one k-point. The others are averaged in, and the mean is unsound if they are the majority.", "By our own rule, a cell is partly crystallised if its cations' strongest Bragg peak is over half a perfect crystal's. Glassy ones have 0.15 to 0.4 of it, and some lie between.", "The hybrid's gaps of these glasses can miss those of real films by about 2 eV either way. Silica's is 9.9 eV against a measured 8.9 (Afanas'ev and Stesmans, 2000)."], "this_stack": {"electron_barrier_ev": 1.401, "hole_barrier_ev": 2.978, "r2scan_gap_at_one_k_point_ev": 1.028}, "mean_of_all_stacks": {"electron_barrier_ev": 1.723, "hole_barrier_ev": 2.655, "percent_with_a_gap": 100.0}, "partly_crystallised": false, "strongest_bragg_peak_of_the_cations": 0.262, "mean_atom_of_the_channel_faces": {"bonds_to_insulator_anions": 2.125, "bonds_to_insulator_cations": 0.0, "bonds_along_the_face": 0.125, "share_with_under_four_bonds": 0.0}, "largest_force_left_ev_angstrom": 0.227, "quench_ps": 13.8, "structure_from_learned_potential": {"lattice_angstrom": [[11.361, 0.0, 0.0], [0.0, 11.361, 0.0], [0.0, 0.0, 36.709]], "sites_fractional": [["Ge", 0.0108, 0.0152, 0.3855], ["Ge", 0.2356, 0.2219, 0.3843], ["Ge", 0.0178, 0.5007, 0.3842], ["Ge", 0.2343, 0.7236, 0.3842], ["Ge", 0.529, 0.0122, 0.3869], ["Ge", 0.7408, 0.2363, 0.3859], ["Ge", 0.5299, 0.5174, 0.3944], ["Ge", 0.7584, 0.7317, 0.3841], ["Ge", 0.1304, 0.3647, 0.3464], ["Ge", 0.3822, 0.1159, 0.3486], ["Ge", 0.1245, 0.8714, 0.3488], ["Ge", 0.3855, 0.617, 0.3511], ["Ge", 0.6234, 0.377, 0.3504], ["Ge", 0.8783, 0.1278, 0.3466], ["Ge", 0.6368, 0.8732, 0.3488], ["Ge", 0.8818, 0.6136, 0.3451], ["Ge", 0.9999, 0.251, 0.3083], ["Ge", 0.2502, 0.9974, 0.3103], ["Ge", 0.0001, 0.7501, 0.3093], ["Ge", 0.2551, 0.4988, 0.3106], ["Ge", 0.4995, 0.252, 0.3108], ["Ge", 0.7533, 0.0007, 0.3094], ["Ge", 0.5026, 0.7499, 0.3114], ["Ge", 0.7468, 0.4956, 0.3093], ["Ge", 0.125, 0.125, 0.2708], ["Ge", 0.375, 0.375, 0.2708], ["Ge", 0.125, 0.625, 0.2708], ["Ge", 0.375, 0.875, 0.2708], ["Ge", 0.625, 0.125, 0.2708], ["Ge", 0.875, 0.375, 0.2708], ["Ge", 0.625, 0.625, 0.2708], ["Ge", 0.875, 0.875, 0.2708], ["Ge", 0.0, 0.0, 0.2321], ["Ge", 0.25, 0.25, 0.2321], ["Ge", 0.0, 0.5, 0.2321], ["Ge", 0.25, 0.75, 0.2321], ["Ge", 0.5, 0.0, 0.2321], ["Ge", 0.75, 0.25, 0.2321], ["Ge", 0.5, 0.5, 0.2321], ["Ge", 0.75, 0.75, 0.2321], ["Ge", 0.125, 0.375, 0.1934], ["Ge", 0.375, 0.125, 0.1934], ["Ge", 0.125, 0.875, 0.1934], ["Ge", 0.375, 0.625, 0.1934], ["Ge", 0.625, 0.375, 0.1934], ["Ge", 0.875, 0.125, 0.1934], ["Ge", 0.625, 0.875, 0.1934], ["Ge", 0.875, 0.625, 0.1934], ["Ge", 0.0, 0.25, 0.1547], ["Ge", 0.25, 0.0, 0.1547], ["Ge", 0.0, 0.75, 0.1547], ["Ge", 0.25, 0.5, 0.1547], ["Ge", 0.5, 0.25, 0.1547], ["Ge", 0.75, 0.0, 0.1547], ["Ge", 0.5, 0.75, 0.1547], ["Ge", 0.75, 0.5, 0.1547], ["Ge", 0.125, 0.125, 0.1161], ["Ge", 0.375, 0.375, 0.1161], ["Ge", 0.125, 0.625, 0.1161], ["Ge", 0.375, 0.875, 0.1161], ["Ge", 0.625, 0.125, 0.1161], ["Ge", 0.875, 0.375, 0.1161], ["Ge", 0.625, 0.625, 0.1161], ["Ge", 0.875, 0.875, 0.1161], ["Ge", 0.0059, 0.0001, 0.076], ["Ge", 0.2499, 0.2463, 0.0752], ["Ge", 0.006, 0.4929, 0.0759], ["Ge", 0.2465, 0.7542, 0.0765], ["Ge", 0.4978, 0.001, 0.0753], ["Ge", 0.7603, 0.2413, 0.0757], ["Ge", 0.5036, 0.4969, 0.0768], ["Ge", 0.7524, 0.7485, 0.0775], ["Ge", 0.1219, 0.3606, 0.0334], ["Ge", 0.3677, 0.1194, 0.0336], ["Ge", 0.1428, 0.8929, 0.0354], ["Ge", 0.3765, 0.6281, 0.0401], ["Ge", 0.6325, 0.3669, 0.039], ["Ge", 0.9017, 0.1355, 0.0343], ["Ge", 0.6354, 0.8819, 0.039], ["Ge", 0.8812, 0.6231, 0.0396], ["Ge", 0.0554, 0.2143, 0.9785], ["Ge", 0.2324, 0.051, 0.98], ["Ge", 0.9921, 0.7712, 0.0048], ["Ge", 0.2744, 0.4802, 0.0022], ["Ge", 0.4905, 0.2634, 0.9993], ["Ge", 0.7846, 0.9877, 0.001], ["Ge", 0.5256, 0.7353, 0.0038], ["Ge", 0.7414, 0.511, 0.0018], ["O", 0.5862, 0.6671, 0.8558], ["Ga", 0.3045, 0.0102, 0.5984], ["Sr", 0.775, 0.2, 0.7953], ["Sr", 0.6636, 0.1252, 0.4673], ["Sr", 0.4627, 0.8822, 0.8408], ["O", 0.0101, 0.8443, 0.7763], ["O", 0.5248, 0.2219, 0.9537], ["Sr", 0.3442, 0.3596, 0.5994], ["Sr", 0.1072, 0.2124, 0.7521], ["O", 0.7762, 0.2074, 0.8694], ["Sr", 0.3815, 0.8311, 0.698], ["O", 0.9985, 0.1634, 0.8064], ["O", 0.5402, 0.4815, 0.4404], ["O", 0.1901, 0.7488, 0.707], ["Ga", 0.7398, 0.0502, 0.8646], ["Sr", 0.9821, 0.9047, 0.928], ["Ga", 0.318, 0.2636, 0.4729], ["O", 0.0692, 0.052, 0.972], ["O", 0.7796, 0.4758, 0.9558], ["Ga", 0.6518, 0.5675, 0.567], ["Sr", 0.7464, 0.8123, 0.8449], ["O", 0.2645, 0.412, 0.4901], ["Sr", 0.0089, 0.5047, 0.9469], ["O", 0.0884, 0.7598, 0.8857], ["O", 0.4912, 0.7748, 0.9581], ["O", 0.8729, 0.9564, 0.8753], ["O", 0.8255, 0.7392, 0.4276], ["O", 0.3544, 0.7236, 0.8795], ["Sr", 0.1701, 0.5465, 0.711], ["Sr", 0.6484, 0.9107, 0.754], ["O", 0.328, 0.5914, 0.7612], ["Sr", 0.7569, 0.9122, 0.5466], ["Sr", 0.3981, 0.0966, 0.7616], ["Ga", 0.3674, 0.3408, 0.6883], ["O", 0.7213, 0.0019, 0.8139], ["Sr", 0.9552, 0.4269, 0.5585], ["Ga", 0.0347, 0.6262, 0.8584], ["O", 0.1232, 0.6139, 0.3935], ["O", 0.9036, 0.6679, 0.8328], ["O", 0.4811, 0.4994, 0.9056], ["O", 0.4481, 0.8884, 0.7753], ["O", 0.7601, 0.5129, 0.6659], ["O", 0.2195, 0.1401, 0.4851], ["O", 0.2295, 0.5181, 0.9572], ["Ga", 0.4745, 0.5671, 0.741], ["O", 0.3719, 0.9268, 0.6368], ["O", 0.5626, 0.9204, 0.5659], ["Sr", 0.5277, 0.9932, 0.9425], ["O", 0.9793, 0.4658, 0.4296], ["O", 0.6773, 0.0812, 0.6495], ["O", 0.9467, 0.2669, 0.512], ["Sr", 0.7679, 0.4973, 0.446], ["Sr", 0.1239, 0.6208, 0.4625], ["Ga", 0.8677, 0.1652, 0.5422], ["O", 0.0254, 0.4912, 0.8827], ["Ga", 0.2198, 0.7716, 0.8568], ["O", 0.7323, 0.0461, 0.9598], ["O", 0.4767, 0.4228, 0.7149], ["Sr", 0.5781, 0.8852, 0.6266], ["O", 0.3636, 0.4868, 0.8353], ["Sr", 0.744, 0.6357, 0.7197], ["Ga", 0.9175, 0.7175, 0.7835], ["O", 0.1247, 0.1171, 0.4016], ["Sr", 0.5524, 0.5155, 0.651], ["O", 0.7536, 0.7363, 0.7804], ["Ga", 0.2514, 0.5239, 0.8025], ["O", 0.2886, 0.2469, 0.7191], ["O", 0.4004, 0.3913, 0.9885], ["O", 0.9519, 0.5987, 0.7506], ["O", 0.0201, 0.81, 0.4781], ["O", 0.5634, 0.2323, 0.7787], ["O", 0.6474, 0.6287, 0.4002], ["Sr", 0.2835, 0.0897, 0.6744], ["O", 0.0498, 0.7205, 0.9628], ["Sr", 0.0257, 0.9744, 0.8273], ["O", 0.9785, 0.3597, 0.7256], ["O", 0.2097, 0.0058, 0.7326], ["O", 0.3027, 0.453, 0.6598], ["O", 0.4703, 0.2282, 0.4856], ["Ga", 0.7955, 0.9688, 0.6658], ["O", 0.4677, 0.2493, 0.6572], ["O", 0.215, 0.209, 0.9643], ["O", 0.9341, 0.9934, 0.4263], ["O", 0.4157, 0.8503, 0.4965], ["Ga", 0.8872, 0.8668, 0.4568], ["O", 0.7493, 0.9121, 0.4789], ["O", 0.4891, 0.9619, 0.4296], ["O", 0.82, 0.8979, 0.619], ["Sr", 0.6235, 0.6243, 0.926], ["O", 0.8678, 0.3999, 0.8032], ["Sr", 0.8105, 0.6763, 0.6266], ["O", 0.9584, 0.025, 0.5485], ["Ga", 0.9742, 0.4459, 0.7684], ["O", 0.8629, 0.2403, 0.5886], ["Sr", 0.9723, 0.3036, 0.8551], ["Sr", 0.4462, 0.0401, 0.5276], ["Ga", 0.5844, 0.3426, 0.7448], ["Ga", 0.5762, 0.1526, 0.6831], ["Sr", 0.635, 0.2121, 0.5907], ["Sr", 0.7505, 0.251, 0.937], ["Sr", 0.2722, 0.7359, 0.9444], ["O", 0.2973, 0.9612, 0.9471], ["Sr", 0.4293, 0.7468, 0.5535], ["Sr", 0.0792, 0.825, 0.5393], ["O", 0.1607, 0.3628, 0.5652], ["O", 0.7843, 0.2833, 0.4295], ["Sr", 0.0354, 0.2476, 0.4546], ["O", 0.1642, 0.6516, 0.8239], ["O", 0.5232, 0.6703, 0.7059], ["O", 0.6027, 0.6711, 0.606], ["O", 0.5833, 0.4196, 0.5787], ["Sr", 0.9662, 0.0689, 0.6153], ["O", 0.7597, 0.8428, 0.695], ["O", 0.7121, 0.1268, 0.5328], ["Sr", 0.5764, 0.777, 0.4662], ["O", 0.1001, 0.5936, 0.5275], ["Sr", 0.0369, 0.8967, 0.7129], ["O", 0.6021, 0.6239, 0.5207], ["O", 0.6316, 0.622, 0.9914], ["O", 0.6354, 0.1244, 0.399], ["O", 0.6152, 0.5004, 0.7612], ["O", 0.381, 0.1478, 0.5795], ["O", 0.4995, 0.0344, 0.7072], ["Sr", 0.2373, 0.8104, 0.7715], ["Sr", 0.4843, 0.4456, 0.5086], ["O", 0.2689, 0.2964, 0.4242], ["O", 0.8723, 0.862, 0.9847], ["Sr", 0.8426, 0.3185, 0.6783], ["Sr", 0.2856, 0.9437, 0.4566], ["O", 0.9229, 0.0578, 0.6804], ["O", 0.2684, 0.7557, 0.4288], ["O", 0.8147, 0.581, 0.5698], ["O", 0.6075, 0.9702, 0.8822], ["Sr", 0.7136, 0.5389, 0.8163], ["Ga", 0.4424, 0.5864, 0.8657], ["Sr", 0.3503, 0.355, 0.9254], ["O", 0.3544, 0.5361, 0.5542], ["Sr", 0.1525, 0.1569, 0.5477], ["O", 0.9737, 0.2797, 0.9435], ["O", 0.6712, 0.2586, 0.7098], ["O", 0.2562, 0.9283, 0.5571], ["Ga", 0.2161, 0.4823, 0.5353], ["O", 0.1713, 0.0856, 0.6175], ["O", 0.1363, 0.4293, 0.7824], ["O", 0.2424, 0.9088, 0.8333]]}, "structure_after_r2scan": {"lattice_angstrom": [[11.361, 0.0, 0.0], [0.0, 11.361, 0.0], [0.0, 0.0, 36.709]], "sites_fractional": [["Ge", 0.01, 0.0208, 0.3864], ["Ge", 0.231, 0.2288, 0.3852], ["Ge", 0.0144, 0.5075, 0.3845], ["Ge", 0.2303, 0.7289, 0.3866], ["Ge", 0.5227, 0.0191, 0.3857], ["Ge", 0.7379, 0.2378, 0.3856], ["Ge", 0.5252, 0.5223, 0.3932], ["Ge", 0.7503, 0.7366, 0.3838], ["Ge", 0.1257, 0.369, 0.3471], ["Ge", 0.3769, 0.1225, 0.3486], ["Ge", 0.1222, 0.8739, 0.3501], ["Ge", 0.3794, 0.6232, 0.352], ["Ge", 0.6231, 0.3808, 0.3504], ["Ge", 0.8774, 0.1299, 0.347], ["Ge", 0.6312, 0.8777, 0.3487], ["Ge", 0.8773, 0.6186, 0.3457], ["Ge", 0.9997, 0.2518, 0.3079], ["Ge", 0.2486, 0.9982, 0.3102], ["Ge", 0.0005, 0.7512, 0.3093], ["Ge", 0.2538, 0.4999, 0.3107], ["Ge", 0.4999, 0.2528, 0.3104], ["Ge", 0.7529, 0.0015, 0.3091], ["Ge", 0.5014, 0.7499, 0.311], ["Ge", 0.7476, 0.4969, 0.3088], ["Ge", 0.125, 0.125, 0.2708], ["Ge", 0.375, 0.375, 0.2708], ["Ge", 0.125, 0.625, 0.2708], ["Ge", 0.375, 0.875, 0.2708], ["Ge", 0.625, 0.125, 0.2708], ["Ge", 0.875, 0.375, 0.2708], ["Ge", 0.625, 0.625, 0.2708], ["Ge", 0.875, 0.875, 0.2708], ["Ge", 0.0, 0.0, 0.2321], ["Ge", 0.25, 0.25, 0.2321], ["Ge", 0.0, 0.5, 0.2321], ["Ge", 0.25, 0.75, 0.2321], ["Ge", 0.5, 0.0, 0.2321], ["Ge", 0.75, 0.25, 0.2321], ["Ge", 0.5, 0.5, 0.2321], ["Ge", 0.75, 0.75, 0.2321], ["Ge", 0.125, 0.375, 0.1934], ["Ge", 0.375, 0.125, 0.1934], ["Ge", 0.125, 0.875, 0.1934], ["Ge", 0.375, 0.625, 0.1934], ["Ge", 0.625, 0.375, 0.1934], ["Ge", 0.875, 0.125, 0.1934], ["Ge", 0.625, 0.875, 0.1934], ["Ge", 0.875, 0.625, 0.1934], ["Ge", 0.0, 0.25, 0.1547], ["Ge", 0.25, 0.0, 0.1547], ["Ge", 0.0, 0.75, 0.1547], ["Ge", 0.25, 0.5, 0.1547], ["Ge", 0.5, 0.25, 0.1547], ["Ge", 0.75, 0.0, 0.1547], ["Ge", 0.5, 0.75, 0.1547], ["Ge", 0.75, 0.5, 0.1547], ["Ge", 0.125, 0.125, 0.1161], ["Ge", 0.375, 0.375, 0.1161], ["Ge", 0.125, 0.625, 0.1161], ["Ge", 0.375, 0.875, 0.1161], ["Ge", 0.625, 0.125, 0.1161], ["Ge", 0.875, 0.375, 0.1161], ["Ge", 0.625, 0.625, 0.1161], ["Ge", 0.875, 0.875, 0.1161], ["Ge", 0.0027, 0.0022, 0.077], ["Ge", 0.2502, 0.2465, 0.0766], ["Ge", 0.0029, 0.4943, 0.0769], ["Ge", 0.2448, 0.7571, 0.0772], ["Ge", 0.4954, 0.0036, 0.0765], ["Ge", 0.7569, 0.2449, 0.0767], ["Ge", 0.5, 0.4998, 0.0775], ["Ge", 0.7508, 0.7491, 0.078], ["Ge", 0.1182, 0.3598, 0.0368], ["Ge", 0.3652, 0.1198, 0.0344], ["Ge", 0.1367, 0.8943, 0.0362], ["Ge", 0.3718, 0.6308, 0.0406], ["Ge", 0.6278, 0.3699, 0.04], ["Ge", 0.8948, 0.1355, 0.0359], ["Ge", 0.6302, 0.8827, 0.0406], ["Ge", 0.8787, 0.6234, 0.0398], ["Ge", 0.046, 0.2163, 0.9848], ["Ge", 0.2195, 0.0448, 0.9839], ["Ge", 0.9869, 0.7741, 0.0059], ["Ge", 0.2636, 0.4814, 0.006], ["Ge", 0.4824, 0.2699, 0.0014], ["Ge", 0.7776, 0.9887, 0.0035], ["Ge", 0.52, 0.7392, 0.0052], ["Ge", 0.7331, 0.5144, 0.0031], ["O", 0.5648, 0.6641, 0.8613], ["Ga", 0.2693, 0.0147, 0.5981], ["Sr", 0.7372, 0.2204, 0.7948], ["Sr", 0.6361, 0.1386, 0.4667], ["Sr", 0.4144, 0.9399, 0.8449], ["O", 0.9771, 0.8652, 0.7756], ["O", 0.5182, 0.2321, 0.9557], ["Sr", 0.3247, 0.3804, 0.5979], ["Sr", 0.0476, 0.204, 0.739], ["O", 0.7627, 0.2265, 0.8693], ["Sr", 0.3321, 0.8454, 0.6954], ["O", 0.9599, 0.1819, 0.7979], ["O", 0.5299, 0.484, 0.4393], ["O", 0.1498, 0.7554, 0.7067], ["Ga", 0.7169, 0.0717, 0.8657], ["Sr", 0.9632, 0.9159, 0.9293], ["Ga", 0.2966, 0.2796, 0.4744], ["O", 0.057, 0.0544, 0.9745], ["O", 0.7645, 0.4759, 0.957], ["Ga", 0.6273, 0.5886, 0.5687], ["Sr", 0.7048, 0.8297, 0.8488], ["O", 0.2449, 0.4292, 0.491], ["Sr", 0.9929, 0.5114, 0.9471], ["O", 0.0624, 0.7708, 0.8886], ["O", 0.4846, 0.7793, 0.9599], ["O", 0.8423, 0.9704, 0.8782], ["O", 0.8162, 0.7557, 0.427], ["O", 0.3301, 0.7597, 0.8759], ["Sr", 0.1411, 0.5527, 0.711], ["Sr", 0.6079, 0.9383, 0.7578], ["O", 0.2899, 0.6156, 0.7629], ["Sr", 0.7302, 0.9334, 0.5447], ["Sr", 0.355, 0.1261, 0.7594], ["Ga", 0.3336, 0.3615, 0.6872], ["O", 0.6987, 0.0225, 0.8158], ["Sr", 0.9321, 0.448, 0.5573], ["Ga", 0.0042, 0.6466, 0.8589], ["O", 0.1187, 0.6196, 0.3956], ["O", 0.8708, 0.6918, 0.8345], ["O", 0.4153, 0.5411, 0.912], ["O", 0.4079, 0.9274, 0.7812], ["O", 0.7236, 0.5456, 0.6689], ["O", 0.2012, 0.1548, 0.4874], ["O", 0.2082, 0.5148, 0.962], ["Ga", 0.4353, 0.5898, 0.7422], ["O", 0.3452, 0.9381, 0.6363], ["O", 0.544, 0.9551, 0.57], ["Sr", 0.5164, 0.0014, 0.9464], ["O", 0.968, 0.472, 0.4294], ["O", 0.6581, 0.1147, 0.6531], ["O", 0.9285, 0.2815, 0.5122], ["Sr", 0.7576, 0.496, 0.4435], ["Sr", 0.0999, 0.6376, 0.4633], ["Ga", 0.8437, 0.184, 0.5421], ["O", 0.9937, 0.5088, 0.8821], ["Ga", 0.1847, 0.8, 0.8576], ["O", 0.7265, 0.0478, 0.9622], ["O", 0.4308, 0.4415, 0.7186], ["Sr", 0.5566, 0.9125, 0.6296], ["O", 0.329, 0.5121, 0.8369], ["Sr", 0.7031, 0.6688, 0.7218], ["Ga", 0.88, 0.7428, 0.7852], ["O", 0.1254, 0.1197, 0.4029], ["Sr", 0.5166, 0.5434, 0.6509], ["O", 0.7152, 0.7615, 0.7839], ["Ga", 0.2154, 0.5499, 0.8045], ["O", 0.24, 0.2692, 0.715], ["O", 0.3926, 0.3982, 0.9913], ["O", 0.907, 0.6238, 0.7518], ["O", 0.9974, 0.8219, 0.4806], ["O", 0.5227, 0.2552, 0.7803], ["O", 0.6394, 0.6359, 0.4014], ["Sr", 0.2622, 0.1095, 0.671], ["O", 0.0429, 0.7264, 0.9637], ["Sr", 0.9764, 0.999, 0.8255], ["O", 0.9611, 0.3955, 0.722], ["O", 0.1822, 0.0133, 0.7274], ["O", 0.2792, 0.4773, 0.658], ["O", 0.4488, 0.2485, 0.4891], ["Ga", 0.7698, 0.0021, 0.6725], ["O", 0.4417, 0.2731, 0.6585], ["O", 0.2076, 0.2079, 0.9717], ["O", 0.9336, 0.0082, 0.428], ["O", 0.4123, 0.8804, 0.4975], ["Ga", 0.8719, 0.8831, 0.4564], ["O", 0.733, 0.9303, 0.478], ["O", 0.4787, 0.9757, 0.429], ["O", 0.797, 0.9205, 0.6279], ["Sr", 0.5979, 0.6132, 0.9278], ["O", 0.8295, 0.4182, 0.7985], ["Sr", 0.7839, 0.6998, 0.628], ["O", 0.928, 0.0423, 0.5514], ["Ga", 0.9413, 0.4704, 0.7662], ["O", 0.8368, 0.2624, 0.5882], ["Sr", 0.9598, 0.3363, 0.8435], ["Sr", 0.4221, 0.0664, 0.5304], ["Ga", 0.5467, 0.3683, 0.7472], ["Ga", 0.5504, 0.1808, 0.6855], ["Sr", 0.6183, 0.2352, 0.5908], ["Sr", 0.7509, 0.2531, 0.9382], ["Sr", 0.2689, 0.7277, 0.9433], ["O", 0.288, 0.963, 0.9497], ["Sr", 0.4117, 0.7707, 0.554], ["Sr", 0.0546, 0.8345, 0.5415], ["O", 0.1372, 0.3823, 0.5661], ["O", 0.7791, 0.2836, 0.43], ["Sr", 0.0108, 0.249, 0.4534], ["O", 0.1316, 0.6808, 0.8246], ["O", 0.4826, 0.6949, 0.7076], ["O", 0.5777, 0.6967, 0.6071], ["O", 0.5579, 0.4427, 0.5825], ["Sr", 0.9321, 0.0903, 0.6178], ["O", 0.7305, 0.8812, 0.7031], ["O", 0.6883, 0.1481, 0.5321], ["Sr", 0.5617, 0.7947, 0.4646], ["O", 0.0751, 0.6091, 0.5284], ["Sr", 0.001, 0.9004, 0.711], ["O", 0.579, 0.6461, 0.523], ["O", 0.6251, 0.6261, 0.9933], ["O", 0.6291, 0.1301, 0.3986], ["O", 0.5759, 0.5264, 0.7625], ["O", 0.3338, 0.1619, 0.5819], ["O", 0.47, 0.0621, 0.7082], ["Sr", 0.203, 0.8362, 0.7725], ["Sr", 0.4616, 0.4702, 0.5065], ["O", 0.2601, 0.3055, 0.4251], ["O", 0.8654, 0.8644, 0.9875], ["Sr", 0.8078, 0.3556, 0.6788], ["Sr", 0.2756, 0.9611, 0.4562], ["O", 0.8996, 0.0911, 0.6868], ["O", 0.2592, 0.7656, 0.4316], ["O", 0.7903, 0.5986, 0.5728], ["O", 0.5802, 0.0006, 0.8841], ["Sr", 0.6849, 0.561, 0.8158], ["Ga", 0.4082, 0.6126, 0.8671], ["Sr", 0.3309, 0.361, 0.9298], ["O", 0.3318, 0.5574, 0.5537], ["Sr", 0.1244, 0.1753, 0.5487], ["O", 0.9667, 0.289, 0.9508], ["O", 0.6413, 0.2883, 0.7133], ["O", 0.2357, 0.9301, 0.5568], ["Ga", 0.1937, 0.5004, 0.5356], ["O", 0.1342, 0.0786, 0.6188], ["O", 0.0907, 0.4565, 0.7901], ["O", 0.1927, 0.9411, 0.8353]]}, "definitions": "The barrier for holes is the channel's valence edge less the insulator's, and that for electrons is the insulator's conduction edge less the channel's. By our own rule, the glass's valence edge passes over one filled level for every 20 anions, which in oxides usually puts it 0.2 to 0.7 eV under the highest, and with nitrogen can put it further. Its conduction edge passes over up to as many empty levels that are spread over fewer than ten atoms.", "run_times": ["r²SCAN and HSE06 on the channel's crystal in our DFT code (8 atoms): 44 s on 16 vCPUs (Intel Xeon).", "melt, quench and vibrations of the glass with PET-MAD, 6 runs (101 atoms): 929 to 975 s each on 4 vCPUs (Intel Xeon).", "r²SCAN relaxation of the glass in our DFT code, 6 runs (101 atoms): 271 to 948 s each on 16 vCPUs (Intel Xeon).", "levels of the glass in our DFT code, once with HSE06 and twice with dielectric-dependent PBE0, 6 runs (101 atoms): 390 to 1,043 s each on 16 vCPUs (Intel Xeon).", "melt and quench of the insulator on the channel with PET-MAD, 10 runs (233 atoms): 810 to 2,174 s each on 16 vCPUs (AMD EPYC).", "r²SCAN relaxation of the stack in our DFT code, 10 runs (233 atoms): 256 to 824 s each on 16 vCPUs (AMD EPYC, Intel Xeon)."]}